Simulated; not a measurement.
{"formula": "Ag5CuCl8", "space_group": "I-4", "property": "orbital make-up of the electronic states", "method": {"name": "r²SCAN+U+rVV10 (U = 3 eV on Cu), with Löwdin's projections of the states", "program": "our DFT code", "known_error": "In our tests on eleven compounds of Cr to Ni, VASP's U, which acts on other orbitals than our DFT code's, gave the d states 1 to 9 points more of the valence edge, in one made the lowest empty state another band's, and moved the d states' centre up by up to 0.4 eV and the anion's p down by up to 0.6 in the five where those were compared, while another choice of orbitals often changes a share by 10 to 60% of itself."}, "notes": ["Our DFT code projects the states on free atoms' orbitals, made orthogonal by Löwdin's method, and our own script averages over energy, so counts and shares are approximate.", "A shell's centre is the mean energy of the middle 80% of its filled states, over all its element's atoms, and its marks are the means around their 10% and 90% points. Its count includes its share of the bonds, so a formally empty shell has one too.", "Energies are from the Fermi level, and states are counted down to −12 eV, or −17 for Cl 3p. A shell may have gaps between its marks, so its centre is a mean and needn't be a level. Weight in a distant band can pull a mark far out, and the centre too.", "The U lowers the filled states of the shell that it acts on and raises the empty ones, so these figures depend on its size.", "Densities of states are of both spins, and are converged to about 5%, except beside narrow peaks and in dips. Those at the Fermi level are averaged over about 0.1 eV, so beside a steep edge they take in its tail.", "The rest of the states lies in shells that aren't named, such as most elements' outer s, or in no orbital, as between the atoms. Most metals' empty p shells aren't projected on, so their neighbours' counts and shares take in part of that weight.", "The remaining notes are on the crystal's structure and ground state.", "r²SCAN+U+rVV10 can choose the wrong magnetic order, or give one to a crystal that really has none."], "caution": "The crystal's structure or ground state is in some doubt; see the notes after the results.", "values": {"filled_shells": {"Ag 4d": {"electrons_per_atom": 9.8, "centre_eV": -2.41, "lower_mark_eV": -4.2, "upper_mark_eV": -0.9}, "Cu 3d": {"electrons_per_atom": 9.4, "centre_eV": -4.12, "lower_mark_eV": -5.7, "upper_mark_eV": -2.4}, "Cl 3p": {"electrons_per_atom": 5.5, "centre_eV": -3.17, "lower_mark_eV": -4.9, "upper_mark_eV": -0.8}}, "states_at_the_fermi_level_per_eV_per_atom": 0.51, "mean_states_per_eV_per_atom_in_ranges_from_the_fermi_level": {"−1.5 to 0 eV": 0.92, "−0.3 to 0 eV": 0.66, "0 to 0.3 eV": 0.48, "0 to 1.5 eV": 0.096}, "shares_at_the_fermi_level_percent": {"Cl 3p": 52, "Ag 4d": 42, "Cu 3d": 5, "the rest": 2}, "states_at_the_fermi_level_per_eV_per_atom_of_its_element": {"Ag 4d": 0.6, "Cu 3d": 0.32, "Cl 3p": 0.46}}, "structure": {"cell": {"a": 8.794, "c": 8.012}, "sites": [["Ag", "2a", 0, 0, 0], ["Ag", "8g", 0.2076, 0.2615, 0.6077], ["Cu", "2c", 0, 0.5, 0.25], ["Cl", "8g", 0.0285, 0.2539, 0.3376], ["Cl", "8g", 0.054, 0.2712, 0.8859]], "relaxed_in": "r²SCAN+U+rVV10 (U = 3 eV on Cu)", "starting_structure": "a calculated one from the Alexandria database"}, "ground_state": {"method": "r²SCAN+U+rVV10", "program": "our DFT code", "energy_above_hull_meV_per_atom": 37, "magnetic_order": "ferromagnetic"}, "notes_on_the_results": {"notes": ["Within 1.5 eV of the Fermi level the density of states, per eV and atom and averaged over about 0.1 eV, is highest (1.39) at −1.10 eV. Within 1.5 eV of the Fermi level it is lowest (0.000) at +1.45 eV.", "The remaining notes are on the crystal's structure and ground state.", "The electrons with a U may settle in several states, and this is the lowest that a search found in this cell.", "The ground state's Fermi level lies about 0.3 eV below a gap of about 2.2 eV, with 2 holes between them for every 14 atoms.", "The crystal comes out as a metal with its U, which suits insulators: a U favours moments, and an order of charges or orbitals that would open a gap can be missed."]}, "run_times": {"this_property": ["Our DFT code, r²SCAN+U+rVV10 single point with density of states (14 atoms, 6×6×6 k-mesh, 11×11×11 k-mesh for the density of states, spin-polarised): 3.9 min on 16 vCPUs (Intel Xeon)."]}}